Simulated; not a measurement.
{"formula": "NaSi3BO8", "space_group": "P-1", "property": "relaxed structure and ground state", "method": {"name": "r²SCANh", "program": "dft", "in_general": "The crystal is relaxed with density functional theory in a plane-wave PAW code, using r²SCANh, a hybrid of r²SCAN with a tenth of exact exchange, with spin. DFT starts from a learned potential's guess (PET-MAD or PET-OMat) where that lies near the starting structure, and from the starting structure too where the guess goes far. A few collinear magnetic orders are tried wherever a moment survives, and the relaxation keeps the starting symmetry unless such an order lowers it. All this is at 0 K, for perfectly ordered crystals, without zero-point energy, spin–orbit coupling, a Hubbard U or long-range dispersion forces. Here r²SCAN relaxes each crystal first and searches its magnetic orders. r²SCANh then relaxes it again on a coarser k-mesh, and its energy is corrected to the usual mesh by the change that r²SCAN shows between the two. That leaves an error of about 2 meV per atom in an insulator, and up to 20 in a metal. Where both functionals give a crystal no moments and a gap of over 0.15 eV, and r²SCAN shows that the coarser mesh displaces its structure, that is corrected in the same way."}, "values": {"volume_Å3_per_atom": 11.24, "density_g_per_cm3": 2.79, "formation_energy_eV_per_atom": -2.891, "band_gap_eV": 6.95, "least_direct_gap_eV": 7.07, "magnetic_order": "none"}, "structure": {"cell": {"a": 6.803, "b": 7.18, "c": 7.426, "alpha": 115.38, "beta": 100.66, "gamma": 107.05}, "sites": [["Na", "2i", 0.1321, 0.2628, 0.248], ["Si", "2i", 0.2096, 0.8161, 0.1964], ["Si", "2i", 0.3191, 0.8028, 0.6009], ["Si", "2i", 0.354, 0.547, 0.8191], ["B", "2i", 0.2216, 0.173, 0.8524], ["O", "2i", 0.0035, 0.1431, 0.8722], ["O", "2i", 0.2035, 0.7091, 0.3495], ["O", "2i", 0.212, 0.9428, 0.7494], ["O", "2i", 0.2352, 0.6507, 0.9821], ["O", "2i", 0.2724, 0.2803, 0.7307], ["O", "2i", 0.2748, 0.5713, 0.6103], ["O", "2i", 0.3828, 0.3104, 0.0735], ["O", "2i", 0.4183, 0.0615, 0.3254]], "relaxed_in": "r²SCANh", "starting_structure": "a measured one from the Crystallography Open Database", "before_relaxation": {"space_group": "P-1", "cell": {"a": 6.808, "b": 7.206, "c": 7.439, "alpha": 115.3, "beta": 100.71, "gamma": 106.94}, "sites": [["Na", "2i", 0.133, 0.2657, 0.2507], ["Si", "2i", 0.2097, 0.8155, 0.1962], ["Si", "2i", 0.3203, 0.8046, 0.601], ["Si", "2i", 0.3544, 0.5492, 0.8202], ["B", "2i", 0.2215, 0.1737, 0.8505], ["O", "2i", 0.0037, 0.144, 0.8714], ["O", "2i", 0.206, 0.7088, 0.3492], ["O", "2i", 0.2116, 0.9438, 0.746], ["O", "2i", 0.2336, 0.651, 0.9812], ["O", "2i", 0.2733, 0.2833, 0.7303], ["O", "2i", 0.2757, 0.5744, 0.6118], ["O", "2i", 0.3829, 0.309, 0.0718], ["O", "2i", 0.4171, 0.0601, 0.3241]]}}, "measured": ["Measured at an unlisted temperature: a = 6.808 Å, b = 7.206 Å, c = 7.439 Å, α = 115.30°, β = 100.71° and γ = 106.94° (Fleet, American Mineralogist 77, 76, 1992; COD 9001401). The relaxed volume is 0.8% smaller. In the measured cell, the relaxed fractional coordinates put every atom within 0.03 Å of its measured place."], "notes_on_the_results": {"notes": ["Relaxed NaSi₃BO₈: space group P-1, 26 atoms in the primitive cell, 11.24 Å³ per atom, 2.79 g/cm³", "Neighbours: Na has 7 O (5 at 2.36 to 2.46 and 2 at 2.82 to 2.86 Å) [1 more O at 3.13 Å]. Si1, Si2 and Si3 have 4 O at 1.59 to 1.64 Å [SiO₄ tetrahedron, angles 104 to 115°]. B has 4 O (1 at 1.44, 1 at 1.47 and 2 at 1.48 Å). O1 has 1 B at 1.48 Å, 1 Si at 1.60 Å (B–O–Si 143°) and 2 Na at 2.43 and 2.46 Å. O2 and O8 have 2 Si at 1.61 to 1.62 Å (136 to 146° apart) and 1 Na at 2.82 to 2.86 Å. O3 and O7 have 1 B at 1.47 to 1.48 Å, 1 Si at 1.59 to 1.61 Å (B–O–Si 135 to 139°) and 1 Na at 2.36 to 2.38 Å. O4 has 2 Si at 1.60 and 1.62 Å (159° apart). O5 has 1 B at 1.44 Å and 1 Si at 1.60 Å (B–O–Si 125°). O6 has 2 Si at 1.63 and 1.64 Å (128° apart) and 1 Na at 2.40 Å. The shortest Na–B distance is 2.95 Å, Si–Si 2.95 Å, Na–Si 3.27 Å and Na–Na 3.56 Å.", "Formation energy: −2.891 eV per atom, from bcc Na (space group Im-3m), Si (space group Fd-3m), α-rhombohedral B (space group R-3m) and O₂ molecules.", "Magnetism: no moments.", "r²SCAN had relaxed the crystal to 11.31 Å³ per atom.", "Band gap (r²SCANh): 6.95 eV, indirect, from the zone-boundary point k = (0.5, −0.5, 0) to Γ. The least direct gap is 7.07 eV, at Γ. On this structure r²SCAN's gap is 6.04 eV, and its least direct gap is 6.14 eV. Here k is in the reciprocal axes of the conventional cell."]}, "run_times": {"this_calculation": ["The learned potential PET-MAD, first guess at the structure, which DFT may not use (26 atoms): 19 s on 4 vCPUs (Intel Xeon).", "r²SCAN single point, 3 runs (26 atoms): from 11 s (36 k-points, spin-polarised) to 18 s (150 k-points) on 16 vCPUs (Intel Xeon), summing to 43 s.", "r²SCAN single point (26 atoms, 18 k-points): 5 s on 4 vCPUs (AMD EPYC).", "r²SCAN relaxation (26 atoms, 36 k-points, 4 steps): 8 s on 16 vCPUs (Intel Xeon).", "r²SCANh relaxation (26 atoms, 18 k-points, 5 steps): 45 s on 16 vCPUs (Intel Xeon).", "r²SCAN single point with band energies, 2 runs (26 atoms, 36 k-points): 8 s (bands at 29 k-points) and 12 s (bands at 154 k-points) on 16 vCPUs.", "r²SCANh single point with band energies (26 atoms, 3×3×3 k-mesh, bands at 1 k-point): 15 s on 16 vCPUs (AMD EPYC).", "Together these used 37 vCPU-minutes."]}}